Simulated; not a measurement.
{"compound": "La(thd)3(C7H10N2)", "formula": "C40H67LaN2O6", "g_per_mol": 810.9, "ligands_with_charges_guessed_from_their_bond_lengths": {"thd": "CC(C)(C)C(=O)C=C([O-])C(C)(C)C, bound by 2 O in the start", "C7H10N2": "CN(C)c1ccncc1, bound by 1 N in the start"}, "crystal": "This packing is hypothetical. The start is the measured structure of Sm(thd)3(C7H10N2) (at 160 K, Clegg et al., 2000, doi:10.1107/S0108270100011641; COD 2011578), with its Sm replaced by La. A real crystal of the compound, if there is one, may pack or join in another way, which would probably make it less volatile. As it's used here, it's in P2_1 and is made of molecules, with 2 C40H67LaN2O6 in a primitive cell.", "method": "Plane-wave PAW DFT in VASP 6.6.1, at 520 eV, without spin–orbit coupling. rev-vdW-DF2 relaxed the crystal, with its cell and in its starting symmetry unless a mode at Γ proved clearly unstable, and the free molecule. r²SCAN-D4, r²SCAN+rVV10 and, in all but the dearest crystals, PBE0-D4 are single points on those structures. The compound is taken to stay this crystal and to evaporate whole: melting, other crystal forms, the loss of a ligand and decomposition weren't calculated, so a value doesn't show that it can be sublimed. Each molecule is in a cube that keeps it over 9 Å from its images, with a dipole correction. The crystal's k-mesh is 2×2×1 for its energies, in a primitive cell of 11.0×10.9×18.7 Å, and repeats over at least 10.5 Å for its relaxation. PBE0's exact exchange is cut off at 7 Å in both phases. No larger or smaller molecule was tried in the vapour. Its vibrations weren't calculated, so it has no vapour pressure, and the crystal's stability is untested.", "known_errors": ["In a check against measurements, rev-vdW-DF2 met our marks for enthalpies and temperatures, but missed our mark for changes between like compounds. They're mostly halides, carbonyls, cyclopentadienyls and β-diketonates, with no amide or alkoxide. Some vibrations, single points and gases' shapes were redone after its first scores.", "On 69 measured crystals the enthalpy's mean error was 13% in rev-vdW-DF2, 13% in r²SCAN-D4, 19% in r²SCAN+rVV10 and 11% in PBE0-D4, with biases of +8%, +3%, +17% and +3%. Part of that is the measurements', as two of one compound differ by 13% on average, in the 39 that have several. In rev-vdW-DF2 the change between 92 like pairs was off by 14 kJ/mol (81% of its mean size), with the right sign in 40 of the 53 changes of 10 kJ/mol or more.", "On 29, the kelvins at which a measured pressure is reached were off by 8%, 12%, 8% and 12%, in that order of methods, and the pressures by a mean 1.0, 1.6, 1.0 and 1.7 powers of ten. For the 16 metal-organics, hypothetical packings included, log10 of the calculated pressure over the measured one averaged +1.2, +1.9, +0.1 and +2.4, and 9 M(acac)3's entropies of sublimation were 12 to 20% too high, which r²SCAN+rVV10's high enthalpies offset.", "Hypothetical packings were off by 24% in 25 enthalpies and 15% in 6 temperatures, in rev-vdW-DF2. The worst temperature, ZrBr4's, was off by -44%.", "A second DFT program, our DFT code, repeated 44 early crystals' static energies on the same structures. It differed by a mean 1.5% in r²SCAN+rVV10, but was always lower in rev-vdW-DF2: by 4 to 7% for compounds with carbon, and by up to 18% for halides.", "In small crystals, 680 eV (six tested) or finer grids (five) moved the static energies by 0.6% at most. Another 3 Å on the least vacuum and the mesh's least repeat (eleven) moved them by up to 0.3%, or 2% in SbI3. A larger cell for the vibrations moved six crystals' entropies by up to 1.6%, and their lowest optical modes by up to 7%, but in 39 whose first cell had forces of over 0.04 eV/Å it moved the entropy by up to 6%, and in 17 of those a low mode by 10 to 58%. ", "For a random 30 early molecules of over 35 atoms, a longer search of the gas's shapes, from another seed, gained at most 0.6 kJ/mol (0.3% of the static energy). "], "spin": {"net_unpaired_electrons": "0", "about": "No other spin of the crystal's own molecule was calculated."}, "sublimation": [{"change": "La(thd)3(C7H10N2), crystal → La(thd)3(C7H10N2), gas", "static_energy_kJ_per_mol": {"rev-vdW-DF2": 224.6, "r²SCAN-D4": 194.0, "r²SCAN+rVV10": 228.2, "PBE0-D4": 181.8, "range": "46.4 kJ/mol, 22% of their mean size"}, "enthalpy_at_298_K_kJ_per_mol_guessed_as_2RT_less": {"rev-vdW-DF2": 219.7, "r²SCAN-D4": 189.0, "r²SCAN+rVV10": 223.2, "PBE0-D4": 176.8, "range": "46.4 kJ/mol, 23% of their mean size"}}], "parts_of_the_first_static_energy_kJ_per_mol": {"parting_the_rigid_molecules_in_rev-vdW-DF2": 245.9, "their_relaxing_in_the_gas_in_rev-vdW-DF2": -21.3, "the_D4_term_of_r²SCAN-D4": 145.4, "the_D4_term_of_PBE0-D4": 229.9}, "in_rev-vdW-DF2": {"mean_bonds_Å": {"relaxed_crystal": {"La–O": 2.436, "La–N": 2.673}, "gas": {"La–O": 2.428, "La–N": 2.697}}, "crystal": {"density_g_per_cm3": 1.29, "short_contacts_between_molecules_Å": {"C···H": 2.68, "H···H": 2.12, "C···C": 3.38, "La···C": 4.29}, "space_group": "P2_1", "hall_symbol": "P 2yb", "cell_Å_and_degrees": [10.895, 18.75, 10.955, 90.0, 111.084, 90.0], "fractional_sites": "La 0.3155 0.2517 0.2719; O 0.4997 0.2616 0.4773; O 0.3415 0.3745 0.3510; O 0.1882 0.1581 0.1281; O 0.2297 0.1689 0.3937; O 0.2971 0.3024 0.0592; O 0.4848 0.2033 0.2006; N 0.6951 0.3786 0.1758; N 0.0734 0.3013 0.2285; C 0.8590 0.3408 0.0862; C 0.9133 0.3409 0.3193; C 0.5383 0.3837 0.5368; C 0.1037 0.0794 0.2487; C 0.4109 0.2213 0.9707; C 0.8183 0.3545 0.1932; C 0.9839 0.3145 0.1086; C 0.0362 0.3154 0.3308; C 0.5714 0.3108 0.5494; C 0.4242 0.4120 0.4411; C 0.1216 0.1029 0.1338; C 0.1553 0.1138 0.3713; C 0.3240 0.2785 0.9622; C 0.4887 0.1875 0.0881; C 0.5978 0.3860 0.0443; C 0.6486 0.3778 0.2852; C 0.7918 0.3452 0.7271; C 0.6581 0.2418 0.7554; C 0.7704 0.2345 0.5922; C 0.2619 0.4978 0.4655; C 0.3690 0.5205 0.3009; C 0.4992 0.5363 0.5393; C 0.1757 0.0402 0.9612; C 0.9824 0.9958 0.0130; C 0.9693 0.1136 0.9024; C 0.0065 0.1380 0.4912; C 0.0653 0.0107 0.4708; C 0.2359 0.0937 0.6151; C 0.3297 0.3171 0.7370; C 0.2087 0.3897 0.8486; C 0.1263 0.2684 0.7631; C 0.6048 0.0754 0.1931; C 0.7246 0.1721 0.1243; C 0.5618 0.0943 0.9559; C 0.6990 0.2847 0.6562; C 0.3914 0.4920 0.4390; C 0.0608 0.0620 0.0039; C 0.1168 0.0877 0.4864; C 0.2505 0.3139 0.8280; C 0.5929 0.1318 0.0880; H 0.7927 0.3491 0.9858; H 0.8915 0.3498 0.4077; H 0.6047 0.4208 0.6053; H 0.0440 0.0322 0.2417; H 0.4234 0.2044 0.8809; H 0.0153 0.3030 0.0263; H 0.1098 0.3049 0.4279; H 0.6344 0.4209 0.9840; H 0.5088 0.4104 0.0509; H 0.5704 0.3337 0.9952; H 0.6487 0.3232 0.3233; H 0.5474 0.3980 0.2515; H 0.7094 0.4124 0.3655; H 0.8805 0.3228 0.8019; H 0.7457 0.3819 0.7767; H 0.8241 0.3770 0.6594; H 0.7454 0.2176 0.8296; H 0.5892 0.1990 0.7050; H 0.6095 0.2762 0.8060; H 0.8559 0.2100 0.6678; H 0.8060 0.2637 0.5239; H 0.7037 0.1922 0.5367; H 0.1832 0.4672 0.3920; H 0.2314 0.5541 0.4612; H 0.2739 0.4770 0.5634; H 0.4612 0.5191 0.2808; H 0.3355 0.5763 0.2926; H 0.2947 0.4885 0.2261; H 0.5163 0.5196 0.6404; H 0.4707 0.5931 0.5307; H 0.5932 0.5326 0.5234; H 0.1388 0.0101 0.8685; H 0.2453 0.0057 0.0361; H 0.2298 0.0876 0.9489; H 0.8979 0.0099 0.0411; H 0.9434 0.9690 0.9170; H 0.0437 0.9569 0.0842; H 0.9309 0.0879 0.8054; H 0.0230 0.1622 0.8960; H 0.8846 0.1286 0.9296; H 0.9187 0.1335 0.4012; H 0.9780 0.1239 0.5751; H 0.0396 0.1938 0.5022; H 0.9705 0.0052 0.3891; H 0.0492 0.9942 0.5605; H 0.1362 0.9734 0.4545; H 0.2051 0.0837 0.6990; H 0.2806 0.1470 0.6254; H 0.3122 0.0543 0.6188; H 0.3549 0.2640 0.7098; H 0.4214 0.3478 0.7805; H 0.2707 0.3443 0.6452; H 0.1502 0.3895 0.9119; H 0.1493 0.4132 0.7532; H 0.2947 0.4244 0.8947; H 0.0672 0.2660 0.8261; H 0.1516 0.2136 0.7453; H 0.0649 0.2922 0.6687; H 0.5123 0.0450 0.1694; H 0.6268 0.1002 0.2893; H 0.6842 0.0376 0.1988; H 0.7213 0.2120 0.0494; H 0.8056 0.1345 0.1331; H 0.7483 0.1998 0.2187; H 0.6364 0.0527 0.9653; H 0.5643 0.1309 0.8783; H 0.4643 0.0684 0.9233"}, "gas": {"La(thd)3(C7H10N2)": {"search": "The learned potential OrbMol-v2 relaxed 40 shaken starts, with any groups turned, and no other isomer tried. DFT relaxed the shape that it has in the crystal's start, and the potential's lowest. The second ended lower, by 3.3 kJ/mol.", "ligand_atoms_at_bonding_distance": "La has 1 N and 6 O", "dipole_D": 7.83, "structure_Å": "La 0.391 -0.389 0.184; O 1.730 -1.988 1.394; O 1.127 0.561 2.309; O -1.063 -0.454 -1.806; O -1.364 -2.034 0.432; O 1.085 1.735 -0.770; O 2.011 -0.773 -1.544; N -4.454 4.382 1.015; N -1.607 1.288 0.869; C -3.858 2.076 0.512; C -2.190 3.570 1.390; C 2.493 -1.032 3.428; C -2.721 -2.126 -1.513; C 2.168 1.222 -2.823; C -3.531 3.374 0.975; C -2.882 1.094 0.480; C -1.292 2.519 1.318; C 2.403 -2.071 2.479; C 1.858 0.220 3.304; C -2.081 -1.090 -2.234; C -2.339 -2.547 -0.225; C 1.527 2.092 -1.917; C 2.416 -0.144 -2.583; C -5.792 4.163 0.489; C -4.047 5.724 1.398; C 3.921 -3.498 3.997; C 2.061 -4.524 2.665; C 4.090 -3.601 1.496; C 0.594 1.621 4.921; C 2.608 2.551 3.731; C 2.896 0.879 5.573; C -1.441 -0.609 -4.593; C -3.751 -1.488 -4.161; C -3.131 0.821 -3.401; C -3.683 -3.038 1.801; C -4.239 -4.286 -0.301; C -2.082 -4.752 0.891; C 1.950 4.017 -3.583; C 1.876 4.426 -1.112; C -0.220 3.790 -2.351; C 2.361 -2.193 -3.994; C 4.475 -1.504 -2.817; C 3.680 -0.233 -4.828; C 3.130 -3.413 2.688; C 2.007 1.298 4.397; C -2.619 -0.620 -3.601; C -3.104 -3.661 0.515; C 1.306 3.579 -2.264; C 3.233 -0.994 -3.575; H -4.861 1.829 0.165; H -1.841 4.534 1.756; H 3.090 -1.210 4.315; H -3.567 -2.621 -1.979; H 2.537 1.644 -3.751; H -3.128 0.095 0.110; H -0.252 2.658 1.623; H -6.389 5.068 0.640; H -6.294 3.333 1.012; H -5.777 3.931 -0.592; H -3.623 5.737 2.416; H -4.923 6.381 1.388; H -3.292 6.139 0.705; H 4.407 -4.484 4.068; H 3.268 -3.384 4.877; H 4.711 -2.733 4.048; H 2.542 -5.511 2.744; H 1.483 -4.484 1.730; H 1.361 -4.414 3.509; H 4.585 -4.583 1.563; H 4.870 -2.822 1.492; H 3.540 -3.544 0.546; H -0.067 1.926 4.098; H 0.643 2.438 5.659; H 0.147 0.742 5.413; H 3.627 2.349 3.360; H 2.665 3.376 4.460; H 1.993 2.873 2.878; H 2.950 1.702 6.303; H 3.923 0.652 5.249; H 2.493 -0.003 6.096; H -1.768 -0.197 -5.562; H -1.065 -1.631 -4.765; H -0.614 0.001 -4.204; H -4.639 -1.475 -3.511; H -4.056 -1.101 -5.147; H -3.433 -2.534 -4.296; H -3.456 1.244 -4.366; H -2.337 1.457 -2.983; H -3.991 0.842 -2.710; H -4.424 -2.257 1.563; H -4.186 -3.812 2.402; H -2.884 -2.585 2.405; H -5.013 -3.547 -0.562; H -4.724 -5.078 0.293; H -3.868 -4.746 -1.231; H -2.574 -5.540 1.484; H -1.259 -4.324 1.481; H -1.655 -5.218 -0.012; H 1.534 3.469 -4.444; H 3.042 3.871 -3.572; H 1.757 5.089 -3.748; H 1.425 4.129 -0.154; H 1.667 5.493 -1.289; H 2.968 4.298 -1.032; H -0.711 3.480 -1.417; H -0.650 3.205 -3.180; H -0.443 4.855 -2.532; H 1.472 -1.857 -4.552; H 2.022 -2.753 -3.110; H 2.939 -2.870 -4.643; H 5.120 -0.665 -2.509; H 5.065 -2.171 -3.467; H 4.176 -2.059 -1.917; H 4.249 -0.911 -5.484; H 4.333 0.617 -4.580; H 2.820 0.144 -5.405"}}}, "run_times": ["r²SCAN single point on a molecule, to choose its spin, in VASP (116 atoms): 181 s on 32 vCPUs (AMD EPYC).", "rev-vdW-DF2 relaxation of a crystal and its cell in VASP (232 atoms): 1,854 s on 32 vCPUs (AMD EPYC).", "single points on a crystal, up to r²SCAN+rVV10, in VASP (232 atoms): 1,543 s on 32 vCPUs (Intel Xeon).", "single points on a crystal, up to PBE0, in VASP (232 atoms): 8,233 s on 32 vCPUs (AMD EPYC).", "rev-vdW-DF2 single point on a molecule in its crystal's shape, in VASP (116 atoms): 254 s on 32 vCPUs (AMD EPYC).", "a search of a molecule's shapes, with the learned potential OrbMol-v2 (116 atoms): 1,098 s on 8 vCPUs (AMD EPYC).", "rev-vdW-DF2 relaxation of a molecule in VASP, 2 runs (116 atoms): 5,667 to 10,098 s each on 32 vCPUs (AMD EPYC, Intel Xeon).", "single points on a molecule, up to r²SCAN+rVV10, in VASP (116 atoms): 2,442 s on 32 vCPUs (Intel Xeon).", "single points on a molecule, up to PBE0, in VASP (116 atoms): 3,592 s on 32 vCPUs (AMD EPYC)."]}